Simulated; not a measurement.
{"formula": "MgCuSi", "space_group": "P4/nmm", "property": "Bader charges", "method": {"name": "r²SCAN, with Bader's analysis of the density", "program": "our DFT code", "known_error": "In our tests on over 100 crystals, our DFT code's and VASP's mean charges of an element differed by 0.01 e in the median, and by about 0.3 e at most, in perchlorates, where our DFT code's match a calculation with all the electrons."}, "notes": ["A Bader charge is not an oxidation state: in a salt it's usually smaller, and in an alloy it also counts how the atoms share the space.", "Our own script averages the atoms' charges, and gives any maximum of the density on a bond between two like atoms of a non-metal or metalloid to those atoms.", "Electrons between the atoms, as in an electride, count as an atom's unless the density has a maximum there."], "structure": {"origin_choice": 2, "cell": {"a": 3.904, "c": 6.167}, "sites": [["Mg", "2c", 0.25, 0.25, 0.3294], ["Cu", "2a", 0.75, 0.25, 0], ["Si", "2c", 0.25, 0.25, 0.7692]], "relaxed_in": "r²SCAN", "starting_structure": "a calculated one from the Alexandria database"}, "values": {"mean_charges_e": {"Mg": 1.61, "Cu": -0.42, "Si": -1.18}, "mean_basin_volumes_Å3": {"Mg": 6.2, "Cu": 14.6, "Si": 26.2}}, "ground_state": {"method": "r²SCAN", "program": "our DFT code", "energy_above_hull_meV_per_atom": 38, "magnetic_order": "none"}, "run_times": {"this_property": ["Our DFT code, r²SCAN single point with Bader charges (6 atoms, 968 k-points): 12 s on 4 vCPUs (AMD EPYC)."]}}